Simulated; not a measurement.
{"formula": "FeNiPt2", "space_group": "Cmmm", "property": "magnetic ground state among collinear orders", "method": {"name": "r²SCAN", "program": "dft", "known_error": "On metals of V to Ni other than oxides and halides in our tests, it told rightly whether a magnet has a net moment or is an antiferromagnet in 82 of 96, made strong magnets' net moments 14% too large on average, and gave moments to 13 of 22 that have no magnetic order. Its competing phases and elements may have used any of our builds. Put on one zero, their energies agreed within 0.13 meV per atom in nine of ten, but about one magnetic run in fifty ended in another state."}, "notes": ["The moments are spins alone, and a site's is that within a sphere whose radius is about 0.4 of its atom's shortest bond.", "The values with spin–orbit coupling rest on a further run, with no atom moved and the spins started along c. All the others leave it out.", "Moments that are too large can reverse the polarisation's sign, as they do in iron.", "r²SCAN puts the magnetic metals Cr, Fe and Co too low in energy beside many of their compounds, so one that has been made can seem unstable, most of all where that element is among its competing phases.", "In our tests r²SCAN made most magnetic metals' net moments too large, a few by over half. A weak moment can be several times too large, and even a large one may not be real."], "caution": "Some of these results are doubtful; see the notes after them.", "structure": {"cell": {"a": 5.435, "b": 7.273, "c": 2.741}, "sites": [["Fe", "2a", 0, 0, 0], ["Ni", "2b", 0.5, 0, 0], ["Pt", "4f", 0.25, 0.25, 0.5]], "relaxed_in": "r²SCAN", "starting_structure": "a calculated one from the Alexandria database"}, "values": {"magnetic_order": "ferromagnetic", "kind_of_order_is_decided_in_this_method": true, "net_moment_μB_per_formula_unit": 5.03, "magnetisation_T": 1.08, "site_moments_μB": {"Fe": 3.39, "Ni": 0.98, "Pt": 0.43}, "spin_polarisation_at_fermi_level_percent": -63, "with_spin_orbit": {"sizes_of_spin_moments_μB": {"Fe": 3.38, "Ni": 0.97, "Pt": 0.42}, "net_spin_moment_μB_per_formula_unit": 4.99}, "without_it_on_the_same_k_points": {"sizes_of_spin_moments_μB": {"Fe": 3.39, "Ni": 0.99, "Pt": 0.43}, "net_spin_moment_μB_per_formula_unit": 5.04}, "list_of_orders": [{"order": "parallel spins", "energy_meV_per_magnetic_atom": 0}, {"order": "spins opposed in none of the Fe–Fe pairs at 2.74 Å, all at 4.55 Å and none at 5.43 Å", "energy_meV_per_magnetic_atom": 15.9}, {"order": "spins opposed in none of the Fe–Fe pairs at 2.74 Å, half at 4.55 Å and none at 5.43 Å", "energy_meV_per_magnetic_atom": 21}, {"order": "spins opposed in half of the Fe–Fe pairs at 2.74 Å, none at 4.55 Å and none at 5.43 Å", "energy_meV_per_magnetic_atom": 51}, {"order": "spins opposed in all of the Fe–Fe pairs at 2.74 Å, none at 4.55 Å and none at 5.43 Å", "energy_meV_per_magnetic_atom": 53}]}, "ground_state": {"method": "r²SCAN", "program": "dft", "energy_above_hull_meV_per_atom": 56}, "notes_on_the_results": {"notes": ["By their coarse meshes of k-points, the list's energies can be several meV off.", "The polarisation is averaged over about 0.1 eV, and is negative since it favours the minority spin.", "The crystal lies 56 meV per atom above another structure of this formula, one from the Materials Project in space group P4/mmm.", "This is the lowest state found from 12 collinear starts. The list's distances and energies, per Fe or Ni atom, are from rougher runs with fewer k-points, on the structure relaxed from parallel spins. With the two compared states relaxed and with the full k-points, the best other state lies 13.7 meV per Fe or Ni atom higher. The list leaves out further states, from +61 up."]}}